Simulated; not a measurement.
{"material": "amorphous Sn₄₅Zn₂₈Ga₁₉In₈ oxide", "nominal_atomic_percent": {"Ga": 7.35, "In": 3.09, "O": 61.32, "Sn": 17.41, "Zn": 10.83}, "how_its_cells_were_made": "The learned potential PET-MAD-S 1.6 cooled 6 melts of about 97 atoms (starting temperature 3200 to 3800 K) at 71 to 83 K/ps, with its pressure corrected to DFT's, to 45% of their starting temperature, and then to 300 K in a few ps. VASP, in r²SCAN+rVV10 without spin, then relaxed each glass's atoms and volume at 0 K. Springs kept the hot anions from pairing. So fast a quench leaves more disorder than a real glass has, and the composition may really crystallise or unmix.", "cell": "Number 3 of 6. One cell's values scatter about the glass's.", "atoms_in_the_cell": {"Ga": 7, "In": 3, "O": 60, "Sn": 17, "Zn": 11}, "structure": {"method": "A learned potential's quench, last relaxed in r²SCAN+rVV10 by our DFT code.", "cubic_cell_side_angstrom": 10.738, "positions_angstrom": {"Ga": [[7.51, 4.75, 10.68], [3.48, 0.39, 5.56], [6.17, 10.67, 4.34], [0.67, 1.87, 5.79], [8.39, 4.62, 6.12], [3.1, 6.75, 2.66], [5.77, 2.62, 6.24]], "In": [[9.37, 7.35, 0.17], [8.89, 8.78, 6.32], [3.24, 3.96, 5.81]], "O": [[3.59, 9.6, 6.65], [9.71, 4.1, 7.37], [7.39, 3.05, 6.9], [2.59, 4.7, 8.74], [8.61, 1.73, 1.84], [1.77, 7.49, 6.83], [2.98, 2.05, 4.82], [8.1, 6.05, 1.14], [0.13, 6.21, 9.95], [0.67, 8.41, 1.04], [6.73, 3.9, 1.55], [7.18, 9.84, 5.71], [8.54, 3.89, 4.43], [10.51, 0.7, 0.41], [4.59, 2.08, 1.93], [6.33, 0.19, 0.58], [4.96, 7.57, 8.14], [2.35, 3.31, 2.45], [2.72, 7.18, 9.86], [0.05, 1.63, 8.6], [9.57, 1.57, 6.1], [1.51, 4.91, 4.96], [3.59, 10.43, 0.59], [3.86, 5.92, 6.15], [10.0, 4.05, 1.91], [4.53, 3.3, 7.47], [9.13, 8.4, 2.19], [3.26, 2.01, 9.51], [10.52, 8.5, 4.81], [0.9, 3.55, 10.49], [3.72, 4.65, 0.34], [6.89, 1.55, 3.74], [5.3, 0.84, 6.01], [8.65, 3.35, 9.96], [1.5, 0.17, 5.87], [1.65, 2.96, 6.85], [0.2, 2.49, 4.07], [4.22, 10.63, 3.81], [3.63, 8.08, 1.58], [2.02, 7.59, 3.96], [1.61, 5.88, 1.87], [9.47, 0.03, 3.7], [4.38, 5.66, 3.24], [6.92, 5.7, 6.54], [9.57, 6.54, 6.52], [5.79, 2.44, 10.14], [10.37, 6.06, 3.68], [1.52, 9.86, 9.34], [10.32, 9.47, 7.6], [7.2, 6.31, 3.89], [5.25, 7.98, 5.26], [1.62, 0.0, 2.71], [5.28, 3.86, 4.94], [6.47, 9.53, 2.89], [8.94, 9.3, 10.38], [8.32, 6.21, 9.31], [5.56, 10.3, 8.74], [8.45, 0.62, 8.82], [6.04, 5.12, 9.52], [7.39, 8.45, 7.86]], "Sn": [[0.19, 7.81, 2.86], [6.6, 1.9, 1.64], [0.77, 4.29, 3.18], [0.56, 6.62, 5.49], [2.94, 1.42, 2.88], [4.74, 0.74, 10.11], [8.92, 1.91, 4.11], [4.51, 3.8, 9.41], [10.27, 10.47, 9.34], [9.97, 2.62, 0.55], [8.91, 2.33, 7.96], [6.67, 6.6, 8.3], [5.56, 5.93, 4.95], [1.89, 5.46, 10.61], [5.61, 9.22, 6.99], [1.62, 2.82, 8.79], [2.39, 8.87, 0.12]], "Zn": [[4.36, 4.07, 2.09], [7.42, 7.94, 3.05], [8.13, 4.95, 2.78], [3.32, 7.89, 5.5], [4.75, 9.55, 2.1], [0.54, 10.35, 4.23], [9.97, 5.73, 8.36], [3.21, 6.63, 7.99], [1.54, 9.42, 7.35], [7.29, 10.05, 9.66], [9.36, 10.41, 1.75]]}}, "density": {"method": "The volume that VASP's r²SCAN+rVV10 gave after the learned potential's quench.", "known_error": "It was 4% from the measured density (root mean square) in 45 oxide glasses and dense films.", "g_per_cm3": 6.08}, "thermal_conductivity": {"method": "Calculated by the harmonic theory of Allen and Feldman, in r²SCAN+rVV10 without spin, by our plane-wave PAW DFT code. That relaxed the cell's atoms again at its volume, to 0.003 eV/Å, and found its force constants by perturbation theory, at 500 eV and Γ. They were interpolated to 4×4×4 wavevectors, with the long-ranged forces of the Born charges. A mode's diffusivity sums its couplings to the others by the heat flux, and we gave that sum's delta function a Gaussian's standard deviation of 1 meV, which is four spacings of the lower half of the modes. The modes have Bose–Einstein statistics, and the structure is frozen at every temperature. Anharmonicity, the long free paths of sound waves, any electrons' heat and a film's interfaces are left out.", "known_error": "It usually reads low, and it failed its check on films. For about 55 bulk oxide glasses at room temperature, it gave a median 0.8 of the measured value, and 0.65 to 1.1 for eight in ten. About a quarter of those were measured as diffusivities, which we multiplied by our own heat capacities. For 19 oxide and nitride films the median was 0.8 too, but that range was 0.5 to 1.6, and it predicted the changes between one laboratory's films no better than assuming none. In–Zn and In–Ga–Zn oxides read 0.45 to 0.75, and no oxide of Hf or Zr could be checked. Other temperatures are nearly unchecked, and the cold values can be much lower still, as Si₃N₄'s was at 100 K.", "at_300_k_w_per_m_k": 0.78, "along_x_y_and_z_at_300_k_w_per_m_k": [0.812, 0.758, 0.769], "by_temperature_w_per_m_k": {"100 K": 0.433, "150 K": 0.573, "200 K": 0.668, "250 K": 0.734, "300 K": 0.78, "400 K": 0.837, "500 K": 0.868, "600 K": 0.886}}, "dielectric_response": {"method": "Perturbation theory in r²SCAN+rVV10 by our DFT code, on a shifted 2×2×2 mesh, with the ions' part from the harmonic modes at Γ. One soft mode can dominate that part in a cell.", "known_error": "These weren't themselves checked against measurements. In 356 oxide cells both constants were a median 2% above those of a method in VASP, whose static constant erred by about 25% against measured oxides. That one was 1.6 to 1.8 times too high for five of nine films with much La or Zr, and only 0.4 to 0.6 of the four highest measured constants, those of Nb₂O₅, SrTa₂O₆, LaLuO₃ and a bismuth borate.", "electronic_dielectric_constant": 4.12, "static_dielectric_constant": 14.5, "mean_born_charges_e": {"Ga": 2.98, "In": 3.36, "O": -2.04, "Sn": 3.97, "Zn": 2.2}}, "run_times": ["r²SCAN+rVV10 relaxation, perturbation theory with a field and Allen–Feldman sums in our DFT code (98 atoms): 707 s on 16 vCPUs (AMD EPYC)."]}